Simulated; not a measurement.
{"formula": "Y2SiCl2", "space_group": "P-3m1", "property": "lattice thermal conductivity", "of": {"temperature_K": 300}, "method": {"name": "the phonons' Boltzmann equation with three-phonon, four-phonon and isotope scattering but none by electrons, and wave-like tunnelling between branches, on forces from r²SCAN+rVV10", "program": "The DFT code, phono3py 4.13 and FourPhonon 1.3, with our own scripts for the force constants", "known_error": "In our test of r²SCAN+rVV10 near 300 K on 14 crystals of layers or chains, and none of molecules, it was typically a factor of 1.4 from the measured value, and mostly too high. None of those was a metal or a magnet, or held hydrogen."}, "notes": ["The crystal is taken as perfectly ordered, and any mixing of its elements on one kind of site, as in a solid solution, would usually lower the conductivity, and greatly if their masses differ widely.", "The conductivity is a mean over directions, for the perfect lattice as it is at 0 K, whether or not that survives to this temperature.", "The force constants were fitted to the forces in 114 randomly displaced supercells, without the long-range forces of Born charges, for which the crystal's gap in r²SCAN+rVV10 is too narrow.", "Across weak bonds the value is the least sure: in three layered crystals, other random supercells moved it by 11 to 24%, and the ratio of the best direction to the worst by up to 37%.", "The strongest bonds set the cubic forces' share, which says little of a loosely held atom.", "The carriers' medians are weighted by the heat that each mode carries, and that of the free path needn't be the product of the other two. These medians follow whichever modes still carry the heat, so more scattering can raise them.", "The carriers' speed along a direction is only its part that way, and the figures that name no direction are of the mean.", "Branches are counted from the lowest at each wavevector.", "The phonons' mesh has 2,527 wavevectors, and a listed mode's share of the heat is that of all its equivalent wavevectors together. The modes nearest Γ also stand for the longer waves that the mesh misses, so their shares, and those of the lowest frequencies, depend on the mesh.", "Tunnelling between branches is in the conductivity, and is left out of the shares of the heat and of the medians.", "The grains' walls are taken to scatter every phonon. The values by axis within one grain include tunnelling.", "As calculated, the crystal has no gap, or one of under 0.1 eV. Heat that electrons carry, which is most of a good metal's, is left out, and so is their scattering of phonons.", "The heat capacity and the diffusivity too are the vibrations' alone.", "Wavevectors q are in the reciprocal axes of the conventional cell."], "caution": "Some of these results are doubtful; see the notes after them.", "structure": {"cell": {"a": 4.048, "c": 9.184}, "sites": [["Y", "2d", "1/3", "2/3", 0.1759], ["Si", "1a", 0, 0, 0], ["Cl", "2d", "1/3", "2/3", 0.6546]], "relaxed_in": "r²SCAN+rVV10", "starting_structure": "a calculated one from the Open Quantum Materials Database"}, "values": {"conductivity_W_per_m_K": 7.8, "conductivity_by_axis_W_per_m_K": {"a": 11, "b": 11, "c": 1.3}, "isotopically_pure_conductivity_W_per_m_K": 8.0, "conductivity_in_100_nm_grains_W_per_m_K": 5.4, "conductivity_by_axis_within_one_100_nm_grain_W_per_m_K": {"a": 7.7, "b": 7.7, "c": 0.74}, "frequency_below_which_heat_is_carried_in_100_nm_grains_cm-1": {"50%": 82, "90%": 169}, "percent_of_heat_by_the_lowest_three_branches_in_100_nm_grains": 74, "lattice_thermal_diffusivity_mm2_per_s": 5.3, "isochoric_heat_capacity_MJ_per_m3_K": 1.48, "heat_carriers": {"median_free_path_nm": 34, "median_speed_km_per_s": 2.5, "median_lifetime_ps": 14, "percent_of_heat_capacity_that_carries_half_the_heat": 3.8}, "heat_carriers_along_the_best_direction": {"median_speed_km_per_s": 2.1, "median_lifetime_ps": 14, "percent_of_heat_capacity_that_carries_half_the_heat": 2.5}, "heat_carriers_along_the_worst_direction": {"median_speed_km_per_s": 1.0, "median_lifetime_ps": 44, "percent_of_heat_capacity_that_carries_half_the_heat": 0.15}, "frequency_below_which_heat_is_carried_cm-1": {"50%": 73, "90%": 138}, "percent_of_heat_by_frequency_cm-1": {"0 to 25": 9, "25 to 50": 23, "50 to 75": 21, "75 to 100": 23, "100 to 125": 10, "125 to 150": 7, "150 to 175": 1, "175 to 200": 1, "200 to 225": 1, "over 225": 5}, "percent_of_heat_by_branch": {"1": 24, "2": 25, "3": 32, "4": 4, "5": 4, "6": 3, "7 to 15": 8}, "modes_that_carry_the_most_heat": [{"branch": 3, "at": "q = (1/19, 0, 0)", "equivalent_wavevectors": 6, "frequency_cm-1": 25, "speed_km_per_s": 5.0, "lifetime_ps": 86, "percent_of_heat": 3.7}, {"branch": 3, "at": "q = (1/19, 0, 1/7)", "equivalent_wavevectors": 6, "frequency_cm-1": 28, "speed_km_per_s": 4.4, "lifetime_ps": 60, "percent_of_heat": 1.9}, {"branch": 2, "at": "q = (1/19, 0, 0)", "equivalent_wavevectors": 6, "frequency_cm-1": 15, "speed_km_per_s": 2.9, "lifetime_ps": 110, "percent_of_heat": 1.6}, {"branch": 3, "at": "q = (0, 1/19, 1/7)", "equivalent_wavevectors": 6, "frequency_cm-1": 28, "speed_km_per_s": 4.4, "lifetime_ps": 35, "percent_of_heat": 1.1}, {"branch": 3, "at": "q = (1/19, 1/19, 1/7)", "equivalent_wavevectors": 12, "frequency_cm-1": 44, "speed_km_per_s": 4.5, "lifetime_ps": 20, "percent_of_heat": 1.1}, {"branch": 2, "at": "q = (0, 1/19, 1/7)", "equivalent_wavevectors": 6, "frequency_cm-1": 18, "speed_km_per_s": 2.6, "lifetime_ps": 94, "percent_of_heat": 1.0}, {"branch": 3, "at": "q = (1/19, 1/19, 0)", "equivalent_wavevectors": 6, "frequency_cm-1": 43, "speed_km_per_s": 4.7, "lifetime_ps": 25, "percent_of_heat": 0.8}, {"branch": 1, "at": "q = (0, 1/19, 1/7)", "equivalent_wavevectors": 6, "frequency_cm-1": 15, "speed_km_per_s": 1.9, "lifetime_ps": 120, "percent_of_heat": 0.7}], "heat_capacity_weighted_anharmonic_linewidth_percent_of_frequency": 0.95, "cubic_forces_at_classical_thermal_displacements_percent_of_harmonic": 20, "four_phonon_percent_of_heat_carrying_phonons_scattering": 7, "tunnelling_percent_of_conductivity": 1}, "ground_state": {"method": "r²SCAN+rVV10", "program": "dft", "energy_above_hull_meV_per_atom": 0, "magnetic_order": "none"}, "notes_on_the_results": {"notes": ["The conductivity would be 10% higher without four-phonon scattering, and 4% lower in the relaxation-time approximation.", "Our own correction for the longest sound waves, which phono3py's mesh samples poorly, gives 6% of the conductivity.", "By the fitted force constants, the lowest optical mode at Γ is 101 cm⁻¹, moving the atoms mostly perpendicular to c, with 63% of its kinetic energy on Y and 37% on Cl; and the lowest mode of the waves that double the cell, at A, is 23 cm⁻¹, moving the atoms mostly perpendicular to c, with 67% of its kinetic energy on Y, 22% on Cl and 10% on Si. Under 40 cm⁻¹ the fit can be off by tens of cm⁻¹, and can hide a weak instability. A mode can be low because its atoms are heavy, so these shares needn't show which atom is held most loosely.", "A separate calculation of its harmonic spectrum, by frozen waves, found no imaginary mode at its own wavevectors.", "The remaining notes are on the crystal's structure and ground state.", "In r²SCAN+rVV10, a gap as narrow as this crystal's is often half the real one, or less."]}, "run_times": {"this_property": ["Drawing of randomly displaced supercells: 1 s on 4 vCPUs (AMD EPYC).", "r²SCAN+rVV10 single point, 118 runs: from 5 s (20 atoms, 3×3×3 k-mesh) to 45 s (30 atoms, 72 k-points) on 16 vCPUs, summing to 24 min.", "phono3py and FourPhonon, phonon Boltzmann transport with three-phonon scattering and randomly sampled four-phonon processes, after a fit of force constants to given forces (5 atoms, 2,527 three-phonon q-points): 3.7 min on 16 vCPUs (AMD EPYC).", "Together these used 7.4 vCPU-hours."]}}